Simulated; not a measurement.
{"what": "the O 1s and Si 2p XPS lines at a defect", "defect": "interstitial H", "place": "0.8 Å into the amorphous SiO₂ from interface 2, Si(111) under SiO₂", "stack": "SiO₂ on Si(111)", "series": ["XPS lines: interstitial H in a stack of SiO₂ on Si(111), by its depth at interface 2, Si(111) under SiO₂"], "model": "The clean cell has 273 atoms and is 11.5 × 13.3 Å in the plane. It repeats 18 Å of Si and 12 Å of amorphous SiO₂, with no vacuum. In the plane the Si has r²SCAN's lattice constant (a = 5.444 Å). The film is one small, fully bonded network of about 2.3 g/cm³, which stands in for the glass. The channel's atoms with one, two and three bonds to O number 10, 1 and 0 at interface 1, and 10, 0 and 0 at interface 2. The cell is one of 48 networks that were annealed by switching bonds under a model of springs, with six H atoms on chosen sorts of site. The learned potential PET-MAD relaxed the lowest, and r²SCAN chose among eight for a low energy, a clean gap, a small field in the channel and a usual density. The cell was aged until 47 anneals and pushes with PET-MAD proposed nothing that r²SCAN put 0.01 eV lower. r²SCAN then relaxed its atoms and its period. A real interface has many local structures, and this is only one.", "method": "XPS binding energies by ΔSCF in VASP 6.6.1, with plane waves to 420 eV and PAW potentials, in the screened hybrid HSE06, the meta-GGA r²SCAN and the GGA PBEsol, each self-consistent. A binding energy is the total energy with one core electron taken from one atom, less the ground state's, with the atoms held. The valence electrons relax about the hole. The hole is spherical and has no spin, and the other core electrons are frozen, so there are no multiplets, spin–orbit splittings, satellites or widths. The structures were relaxed beforehand in our DFT code's HSE06. The runs have the one k-point (¼, ¼, ¼). The electron leaves the cell, and the hole's periodic images are removed by this study's own solution of Komsa and Pasquarello's model, with the layers' calculated optical permittivities. That leaves a lone hole at its nearest interface, with the thick layer on each side going on for ever, and with any layer of under 8.5 Å between them as it is. No layer has free carriers. The defect has the lowest form that a search found near its site, from starts that were built by rule or proposed by learned potentials. It's named as it was built, and its bonds show what it became. Only a few of the added and near atoms have a hole. Most near ones were picked for a bond to an added atom or for the largest change of their potential in our DFT code, so they aren't typical. Each charge has the spin that a search for lower electronic states found in our DFT code, and keeps it with the hole. Of the charges that stayed at the defect, those given are up to three that HSE06 has lowest as the Fermi level crosses the gap of Si, with the one at its top, and the neutral one of a bare O vacancy. None under −4 was tried, and those over +4 only for some impurities and added protons. The defect's own images are removed by that model too, with static permittivities, and its cell is lined up with the clean stack at the far atoms. The PAW files are H, O and Si_GW. VASP's warning from BRMIX comes once, as a charged cell's run starts from neutral atoms' densities, and is harmless there. Where mixing didn't settle, a run went on by direct minimisation, and any error from FEXCP is that first try's.", "known_errors": "Against measurements, this study's HSE06 values (r²SCAN's at metals) were off on average by 0.32 eV (28.4%) in 55 shifts of atoms at interfaces or defects (with the right sign in 50 of the 51 of 0.3 eV or more), 0.33 eV (12.1%) in 16 shifts between layers (with the right sign in 16 of the 16 of 0.3 eV or more) and 0.42 eV (42% of a typical shift of 1 eV) in 38 lines counted from another element's or from a metal's Fermi level. Our marks are 25% with nine right signs in ten for each of the first two groups, and 0.5 eV for the third. By those, the first misses. Without GeO₂'s values, whose miss led us to change Ge's PAW file, the first group was 0.29 eV (26.6%) off, and the first misses. 49 more measured values have no calculated one. A measured peak's assignment to a bonding is itself often inferred, and some were measured on another shell, as Ga's and Ge's 3d. Of the shifts in the first two groups, O's 12 were 0.50 eV (32.1%) off; Si's 36 were 0.20 eV (10.8%) off. As a test of the frozen core, HSE06's shifts between gas molecules were set against all-electron ΔSCF in PySCF: O 1s was, on average over 15 shifts, 0.02 eV (1%) off; Si 2p was, on average over 5 shifts, 0.26 eV (12%) too large. In r²SCAN, a cell of twice the area moved six shifts in three clean stacks by up to 0.04 eV (4% of a shift of 1 eV), and a 4 × 4 mesh of k-points by up to 0.01. A shift between two layers includes this model's interface dipole. Its error can only be judged from the band offsets, which have the functional's own error too. In our DFT code's HSE06 its barrier for holes from Si into amorphous SiO₂, as a mean over its interfaces, is 0.90 eV (20%) under the median of 4 laboratories' measurements. Over this study's defects the size checks average 0.02, 0.03 and 0.07 eV at charges 0, ±1 and ±2 (about 9, 3 and 6% of the initial-state changes), though far-reaching forms have none. At ±3 and ±4, where few have one, the correction for the defect's images averages 0.4 eV (25%). No higher charge has one, so those are the least sure. ", "notes": ["No value is given where the far atoms' levels don't move as a lone hole would move them, so that its images can't be removed. That is so in PBEsol for O227 in charge +1."], "conventions": "A shift is positive where the binding energy is higher, and counts from a layer's mean line in the clean stack: O 1s from that of the amorphous SiO₂ and Si 2p from that of the Si. A mean line is that of the layer's regular inner atoms, with their mean initial state and the mean screening of up to three of them. A shift's initial-state part is that of the core's Kohn–Sham level in the ground state, and its final-state part is the rest, which comes from how the hole is screened. Each binding energy is calculated as a difference from the same line in a gas, and put on an absolute scale by the measured O 1s at 539.9 eV in H₂O (as given in Huang, J. Chem. Theory Comput., 20, 7990, 2024) and Si 2p at 107.3 eV in SiH₄ (as given in Ozaki, arXiv:1607.05544, 2016). A shift uses no measured value. The valence edge of Si is its bulk's, at the layer's middle in the clean stack, in each functional's own bands, and a crystal's includes spin–orbit coupling. Its distance from this cell's last filled level is our DFT code's, with r²SCAN's for PBEsol. A measurement from the Fermi level is higher by that level's height over the edge. An IAO charge is an atom's charge in our DFT code's intrinsic atomic orbitals, in HSE06, without the hole. Atoms keep their numbers in the clean stack. A depth counts from the plane that divides two layers, which an interface's own atoms can lie on either side of. Both interfaces are Si(111) under SiO₂. Added atoms follow the last. A change is an atom's binding energy with the defect, less its own in the clean stack. Places in Å count from the defect's centre, with z across the layers. A size check is what a cell of twice the area, relaxed again, would add to a line's initial-state part, going by the potential at that atom in our DFT code's HSE06. The values don't include it.", "mean_lines_of_the_clean_stack": [{"line": "Si 2p", "layer": "Si", "inner_atoms": 96, "of_which_a_hole_counts_in_the_mean": 1, "shift_eV": "the zero", "Si 2p binding energy from the valence edge of Si, eV": {"HSE06": 99.15, "r²SCAN": 99.3, "PBEsol": 99.62}, "standard_deviation_of_their_initial_state_shifts_in_PBEsol_eV": 0.06, "slope_of_the_layer's_initial_state_shifts_along_z_in_PBEsol_eV_per_nm": 0.0, "part of the line that is screening by the other layers, in the continuum model, eV": 0.03}, {"line": "Si 2p", "layer": "amorphous SiO₂", "inner_atoms": 20, "of_which_a_hole_counts_in_the_mean": 3, "shift_eV": {"HSE06": 3.85, "r²SCAN": 3.96, "PBEsol": 3.58}, "Si 2p binding energy from the valence edge of Si, eV": {"HSE06": 103.0, "r²SCAN": 103.26, "PBEsol": 103.21}, "standard_deviation_of_their_initial_state_shifts_in_PBEsol_eV": 0.15, "slope_of_the_layer's_initial_state_shifts_along_z_in_PBEsol_eV_per_nm": 0.16, "part of the line that is screening by the other layers, in the continuum model, eV": -0.21}, {"line": "O 1s", "layer": "amorphous SiO₂", "inner_atoms": 45, "of_which_a_hole_counts_in_the_mean": 3, "shift_eV": "the zero", "O 1s binding energy from the valence edge of Si, eV": {"HSE06": 532.16, "r²SCAN": 532.48, "PBEsol": 532.66}, "standard_deviation_of_their_initial_state_shifts_in_PBEsol_eV": 0.13, "slope_of_the_layer's_initial_state_shifts_along_z_in_PBEsol_eV_per_nm": 0.16, "part of the line that is screening by the other layers, in the continuum model, eV": -0.2}], "the_same_atoms_in_the_clean_stack": [{"atom": "O227", "place": "0.9 Å into the amorphous SiO₂ from interface 2", "bonds_angstrom": {"Si168": 1.614, "Si4": 1.645}, "bond_angles_degrees": [153], "iao_charge": -0.91, "O 1s shift, eV": {"HSE06": -1.0, "r²SCAN": -1.0, "PBEsol": -1.01}, "parts_of_PBEsol's_shift_eV": {"initial_state": 0.05, "final_state": -1.06}}, {"atom": "Si2", "place": "0.8 Å into the Si from interface 2", "bonds_angstrom": {"O218": 1.662, "Si18": 2.324, "Si13": 2.36, "Si15": 2.384}, "iao_charge": 0.59, "Si 2p shift, eV": {"HSE06": 0.93, "r²SCAN": 0.94, "PBEsol": 0.82}, "parts_of_PBEsol's_shift_eV": {"initial_state": 0.5, "final_state": 0.32}}, {"atom": "Si168", "place": "2.4 Å into the amorphous SiO₂ from interface 2", "bonds_angstrom": {"O254": 1.601, "O272": 1.605, "O227": 1.614, "O238": 1.62}, "iao_charge": 1.83, "Si 2p shift, eV": {"HSE06": 3.39, "r²SCAN": 3.51, "PBEsol": 3.13}, "parts_of_PBEsol's_shift_eV": {"initial_state": 1.11, "final_state": 2.02}}], "with_the_defect": [{"charge": "+1", "net_spin_moment_mu_B": 0, "Fermi levels at which our DFT code's HSE06 has it lowest of the charges that stayed at the defect, in eV over the valence edge of Si where that layer comes nearest, in a gap of 1.13 eV": [0.0, 0.73], "place": "1.2 Å into the amorphous SiO₂ from interface 2", "new_bonds_angstrom": {"O227–H274": 0.97}, "atoms_with_a_hole": [{"atom": "O227", "which": "bonded to the added H", "place": "1.0 Å into the amorphous SiO₂ from interface 2", "bonds_angstrom": {"H274": 0.973, "Si168": 1.749, "Si4": 1.86}, "bond_angles_degrees": [110, 110, 140], "iao_charge": -0.74, "O 1s shift, eV": {"HSE06": 2.52, "r²SCAN": 2.42}, "change_eV": {"HSE06": 3.52, "r²SCAN": 3.42}, "size_check_eV": 0.01}, {"atom": "Si2", "which": "5.4 Å from the defect's centre", "place": "0.8 Å into the Si from interface 2", "bonds_angstrom": {"O218": 1.665, "Si18": 2.322, "Si13": 2.363, "Si15": 2.38}, "iao_charge": 0.59, "Si 2p shift, eV": {"HSE06": 1.31, "r²SCAN": 1.31, "PBEsol": 1.15}, "parts_of_PBEsol's_shift_eV": {"initial_state": 0.85, "final_state": 0.3}, "change_eV": {"HSE06": 0.39, "r²SCAN": 0.37, "PBEsol": 0.33}, "parts_of_PBEsol's_change_eV": {"initial_state": 0.35, "final_state": -0.02}, "size_check_eV": 0.01}, {"atom": "Si168", "which": "2.3 Å from the defect's centre", "place": "2.5 Å into the amorphous SiO₂ from interface 2", "bonds_angstrom": {"O272": 1.58, "O254": 1.584, "O238": 1.593, "O227": 1.749}, "iao_charge": 1.84, "Si 2p shift, eV": {"HSE06": 4.91, "r²SCAN": 4.97, "PBEsol": 4.49}, "parts_of_PBEsol's_shift_eV": {"initial_state": 2.49, "final_state": 2.0}, "change_eV": {"HSE06": 1.52, "r²SCAN": 1.47, "PBEsol": 1.36}, "parts_of_PBEsol's_change_eV": {"initial_state": 1.39, "final_state": -0.03}, "size_check_eV": 0.01}], "near_atoms_angstrom": {"H274": [0.0, 0.0, 0.0], "O227": [0.46, 0.83, 0.23], "Si168": [1.0, 1.63, -1.23], "Si4": [0.65, 0.96, 2.07], "O254": [0.44, 0.59, -2.29], "O262": [-1.0, -2.17, 0.25], "Si23": [-1.29, -0.17, 2.75], "Si12": [-1.19, -2.36, 1.9], "O198": [-3.2, 0.71, 0.26], "O272": [2.57, 1.71, -1.16], "O238": [0.39, 3.1, -1.29], "O207": [-2.01, 2.33, -1.41], "O206": [-1.61, -2.06, -2.29], "Si177": [-1.21, -3.07, -1.1], "H148": [2.62, -2.38, 0.46], "Si150": [0.58, -0.32, -3.63], "Si164": [-3.24, 1.31, -1.24], "Si2": [2.73, 4.18, 1.98]}, "PBEsol's initial-state changes of the near atoms' lines, with no hole, eV": {"O227 1s": 3.03, "Si168 2p": 1.39, "Si4 2p": 0.96, "O254 1s": 1.1, "O262 1s": 0.7, "Si23 2p": 0.52, "Si12 2p": 0.46, "O198 1s": 0.44, "O272 1s": 0.99, "O238 1s": 1.03, "O207 1s": 0.57, "O206 1s": 0.49, "Si177 2p": 0.5, "Si150 2p": 0.68, "Si164 2p": 0.46}}, {"charge": "−1", "net_spin_moment_mu_B": 0, "Fermi levels at which our DFT code's HSE06 has it lowest of the charges that stayed at the defect, in eV over the valence edge of Si where that layer comes nearest, in a gap of 1.13 eV": [0.74, 1.13], "place": "0.6 Å into the amorphous SiO₂ from interface 2", "new_bonds_angstrom": {"Si2–H274": 1.52}, "atoms_with_a_hole": [{"atom": "O227", "which": "4.2 Å from the defect's centre", "place": "0.9 Å into the amorphous SiO₂ from interface 2", "bonds_angstrom": {"Si168": 1.611, "Si4": 1.651}, "bond_angles_degrees": [152], "iao_charge": -0.91, "O 1s shift, eV": {"HSE06": -1.39, "r²SCAN": -1.36, "PBEsol": -1.33}, "parts_of_PBEsol's_shift_eV": {"initial_state": -0.28, "final_state": -1.05}, "change_eV": {"HSE06": -0.38, "r²SCAN": -0.37, "PBEsol": -0.33}, "parts_of_PBEsol's_change_eV": {"initial_state": -0.33, "final_state": 0.0}, "size_check_eV": 0.0}, {"atom": "Si2", "which": "bonded to the added H", "place": "0.4 Å into the Si from interface 2", "bonds_angstrom": {"H274": 1.519, "O218": 1.688, "Si13": 2.356, "Si15": 2.413, "Si18": 2.491}, "iao_charge": 0.57, "Si 2p shift, eV": {"HSE06": 0.05, "r²SCAN": 0.09, "PBEsol": 0.02}, "parts_of_PBEsol's_shift_eV": {"initial_state": -0.34, "final_state": 0.36}, "change_eV": {"HSE06": -0.88, "r²SCAN": -0.85, "PBEsol": -0.8}, "parts_of_PBEsol's_change_eV": {"initial_state": -0.84, "final_state": 0.04}, "size_check_eV": 0.01}, {"atom": "Si168", "which": "4.0 Å from the defect's centre", "place": "2.4 Å into the amorphous SiO₂ from interface 2", "bonds_angstrom": {"O272": 1.604, "O254": 1.61, "O227": 1.611, "O238": 1.624}, "iao_charge": 1.82, "Si 2p shift, eV": {"HSE06": 2.99, "r²SCAN": 3.12, "PBEsol": 2.78}, "parts_of_PBEsol's_shift_eV": {"initial_state": 0.78, "final_state": 2.0}, "change_eV": {"HSE06": -0.4, "r²SCAN": -0.38, "PBEsol": -0.34}, "parts_of_PBEsol's_change_eV": {"initial_state": -0.33, "final_state": -0.01}, "size_check_eV": 0.0}], "near_atoms_angstrom": {"H274": [0.0, 0.0, 0.0], "Si2": [0.92, -0.76, 0.94], "O218": [1.61, -1.54, -0.39], "O234": [-0.47, 2.61, -0.28], "Si15": [1.1, 1.34, 2.12], "Si13": [-0.87, -1.85, 2.01], "Si3": [-0.73, 2.56, 1.35], "O193": [-2.84, -0.76, -0.55], "O238": [-1.09, -2.03, -2.08], "Si6": [-2.79, -0.78, 1.12], "Si154": [-1.14, 2.66, -1.74], "O211": [-0.15, 2.0, -2.86], "Si188": [-2.59, -1.45, -1.98], "O191": [-2.56, 1.89, -1.69], "Si21": [-2.71, 1.42, 2.03], "Si170": [2.21, -2.73, -1.26], "O204": [2.85, 2.56, -0.3], "Si168": [-0.56, -3.55, -1.82], "O227": [-1.01, -4.07, -0.37]}, "PBEsol's initial-state changes of the near atoms' lines, with no hole, eV": {"Si2 2p": -0.84, "O218 1s": -0.97, "O234 1s": -0.4, "Si15 2p": -0.68, "Si13 2p": -0.57, "Si3 2p": -0.46, "O193 1s": -0.37, "O238 1s": -0.31, "Si6 2p": -0.43, "Si154 2p": -0.31, "O211 1s": -0.27, "Si188 2p": -0.29, "O191 1s": -0.25, "Si21 2p": -0.31, "Si170 2p": -0.63, "O204 1s": -0.31}}], "agreement_of_the_functionals_on_the_changes": {"margin": 0.1, "all methods": {"on_each_atom's_sign": {"agree": 6, "disagree": 0}, "on_each_pair's_order": {"agree": 14, "disagree": 0, "too_close_to_tell": 1}}, "r²SCAN against HSE06": {"on_each_atom's_sign": {"agree": 6, "disagree": 0}, "on_each_pair's_order": {"agree": 14, "disagree": 0, "too_close_to_tell": 1}, "mean_difference": -0.0183, "mean_absolute_difference_as_percent_of_the_mean_size": 3.2, "mean_absolute_difference_in_changes_between_atoms_as_percent_of_their_mean_size": 3.1}, "PBEsol against HSE06": {"on_each_atom's_sign": {"agree": 5, "disagree": 0}, "on_each_pair's_order": {"agree": 9, "disagree": 0, "too_close_to_tell": 1}, "mean_difference": -0.006, "mean_absolute_difference_as_percent_of_the_mean_size": 11.5, "mean_absolute_difference_in_changes_between_atoms_as_percent_of_their_mean_size": 10.7}}, "median minutes for one hole on 32 CPUs, with each functional starting from the last one's orbitals": {"PBEsol": 5.1, "r²SCAN": 5.6, "HSE06": 21.4}, "run_times": ["single points of the ground state in VASP, in PBEsol, then r²SCAN, then HSE06, 3 runs (273 to 274 atoms): 2,446 to 3,846 s each on 32 vCPUs (AMD EPYC).", "single points with a core hole in VASP, in PBEsol, then r²SCAN, then HSE06, 16 runs (273 to 274 atoms): 1,499 to 3,576 s each on 32 vCPUs (AMD EPYC, Intel Xeon)."]}